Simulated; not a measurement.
{"formula": "C11H13ClN2O2", "space_group": "P2_1", "property": "point defect", "of": {"defect": "H vacancy", "site": ["H", "2a", 0.1787, 0.0233, 0.5677]}, "method": {"name": "r²SCAN+rVV10 supercell at one k-point, searched from several starting structures in PBEsol, corrected for its size, and set against HSE06's band edges", "program": "VASP 6.6.1, with our DFT code for the band edges and the permittivity, and pydefect 0.10.1 for the correction"}, "notes": ["The remaining notes are on the crystal's structure and ground state.", "In a crystal of molecules, the gap in r²SCAN+rVV10 was typically 35 to 45% narrower than by G₀W₀ in our tests."], "caution": "Some of these results are doubtful; see the notes after them.", "values": {"host_band_gap_eV": 4.17, "stable_charges": [0, -1], "transition_levels": [{"charges": "0/-1", "above_valence_band_eV": 1.68, "below_conduction_band_eV": 2.5}], "formation_energy_with_fermi_level_at_valence_band_top_eV": {"+1": 1.77, "0": 1.74, "-1": 3.42}, "formation_energy_with_fermi_level_in_mid_gap_eV": 1.33, "growth_for_these_energies": {"chemical_potentials_from_elements_at_0_K_eV": {"H": -0.32}, "in_equilibrium_with": ["the phases into which the crystal would decompose, in its place", "elemental C", "solid CH₄ from the Materials Project", "solid H₂O from the Materials Project", "solid NH₃·H₂O"]}, "unpaired_electrons": {"0": 1, "-1": 0}, "capture_of_a_carrier": {"charge_before": 0, "captures": "electron", "zero_phonon_line_eV": 2.5, "relaxation_energy_eV": 0.36, "mean_phonon_energy_meV": 134, "huang_rhys_factor": null, "classical_barrier_to_nonradiative_capture_eV": null, "emission_peak_if_radiative_eV": 2.14, "emission_width_at_300_K_eV": 0.52}}, "structure": {"cell": {"a": 7.394, "b": 5.247, "c": 14.329, "beta": 99.12}, "sites": [["C", "2a", 0.0016, 0, 0.3384], ["C", "2a", 0.0213, 0.7832, 0.3986], ["C", "2a", 0.1562, 0.1463, 0.3293], ["C", "2a", 0.188, 0.5172, 0.7023], ["C", "2a", 0.1899, 0.7095, 0.4492], ["C", "2a", 0.2738, 0.3148, 0.6666], ["C", "2a", 0.2721, 0.7167, 0.7703], ["C", "2a", 0.3089, 0.6305, 0.8737], ["C", "2a", 0.3237, 0.0728, 0.3791], ["C", "2a", 0.3408, 0.8577, 0.4383], ["C", "2a", 0.4406, 0.4081, 0.89], ["H", "2a", 0.0415, 0.7051, 0.8927], ["H", "2a", 0.079, 0.3917, 0.8775], ["H", "2a", 0.1545, 0.532, 0.9799], ["H", "2a", 0.1463, 0.312, 0.2837], ["H", "2a", 0.1787, 0.0233, 0.5677], ["H", "2a", 0.1825, 0.8834, 0.7663], ["H", "2a", 0.2031, 0.5415, 0.4938], ["H", "2a", 0.323, 0.8082, 0.1365], ["H", "2a", 0.3692, 0.7897, 0.917], ["H", "2a", 0.4035, 0.7816, 0.7535], ["H", "2a", 0.4163, 0.2605, 0.6793], ["H", "2a", 0.4451, 0.1823, 0.372], ["H", "2a", 0.4746, 0.8054, 0.4758], ["O", "2a", 0.4092, 0.2148, 0.9313], ["O", "2a", 0.4101, 0.9544, 0.1467], ["N", "2a", 0.1361, 0.5588, 0.9072], ["N", "2a", 0.1487, 0.1752, 0.6062], ["Cl", "2a", 0.111, 0.5607, 0.1247]], "relaxed_in": "r²SCAN+rVV10", "starting_structure": "a measured one from the Crystallography Open Database"}, "ground_state": {"method": "r²SCAN+rVV10", "program": "our DFT code", "energy_above_hull_meV_per_atom": 155, "magnetic_order": "none"}, "notes_on_the_results": {"notes": ["Charges from +3 to −1 were calculated, in a supercell of 116 atoms whose images lie 9.1 Å apart. There, at one mean-value k-point, away from Γ, VASP relaxed about 27 defect structures with PBEsol, and then, with r²SCAN+rVV10, the best at each charge that the defect held. A relaxation stops, often at its first step in the second functional, once it is predicted to gain under 4 meV more in the first or 8 meV in the second, and that gain is counted. One that runs out of steps may have up to 50 meV left. The size correction (after Kumagai and Oba) uses a static permittivity of 3.5 to 4.1 by axis. Of three sites it is on the one that is lowest at a charge of +1, by 0.18 and 0.20 eV in PBEsol. Its other charges were started only there, and on another site its levels may differ. Of the 13 sites that H has, only three were calculated.", "Aligned by the mean electrostatic potential, HSE06's valence-band top lies 0.34 eV below r²SCAN+rVV10's, and its conduction-band bottom 0.36 eV above r²SCAN+rVV10's, whose gap is 3.47 eV with the supercell's settings. Unless it is said below, a deep level stays put while those edges move, so its depth changes by that edge's shift.", "No positive state was found to be stable in the gap (though the crossing (+1/0) lies only 0.03 eV inside the valence band).", "At a charge of 0, with one unpaired electron and 51% of the atoms' spin on one C and one N, its nearest N (at first 1.01 Å away) moves about 0.1 Å outwards. At a charge of −1, its nearest N (at first 1.01 Å away) moves about 0.05 Å outwards.", "At a charge of +1 it or the atoms near it can rearrange, but the best such structure that was found misses being stable by 0.03 eV where it comes nearest: one C atom nearby moves 1.6 Å towards the site, and then has 1 H at 1.10 Å, while 2 other C atoms move 0.9 to 1.1 Å towards the site.", "By these energies the crystal can't form from Cl₂, H₂, N₂ and O₂ at 1000 K and 1 bar (−1.20 eV for Cl, −0.71 eV for H, −1.03 eV for N and −1.10 eV for O), so, of the growths that its competing phases allow, the one that needs the least of those gases is taken, whether or not it is the best. These energies put the crystal 155 meV per atom above its competing phases of other formulas, so it is taken as level with them, which narrows the chemical potentials' range or fixes them.", "At a charge of 0 the defect can capture an electron from the conduction-band bottom, which frees 2.50 eV. The atoms then move, by 2.1 amu^½ Å in mass-weighted distance, and give 0.36 eV to phonons, so the emission peaks at 2.14 eV. Of that relaxation, 0.11 eV is the correction for the cell's size, mostly for the ions' polarisation beyond it. The motion and its forces are only those within the cell. By the forces that set off that motion, the phonons' mean energy is 134 meV. That makes the band 0.51 eV wide at half its height in the cold, and 0.52 eV at 300 K. The classical barrier to capture and the Huang–Rhys factor are too sensitive to the small forces that were left on the initial structure to be given. Any error in HSE06's gap passes into these energies. Stiff modes rule the phonons' mean energy, and far softer ones the atoms' motion, so a Huang–Rhys factor made from that energy couldn't be trusted. The electron is taken from its band's edge, though by this method it first traps itself in this crystal, by perhaps 0.17 eV, which would lower the zero-phonon line by as much. In our tests in GaN, this method's emission peaks were 0.15 to 0.9 eV too low.", "At a charge of +3 at least one starting structure didn't settle, or rearranged the whole cell, and is left out.", "With the Fermi level less than 0.75 eV below the conduction-band bottom its energy is below zero, so it would form until it had pushed the Fermi level back. No growth is in equilibrium with so unstable a crystal. Its own atoms' chemical potentials are on average 0.16 eV higher than those that are used, and one element's may be many times that, which would shift the formation energies, but not the levels.", "Only the nearest neighbours are listed, so longer bonds may be left out. HSE06 often makes so wide a gap too narrow, by a few tenths of an eV or, in the widest, by over 2 eV, so levels may lie further from one edge or both than is given, and one just inside the true gap may be missed. The edges' error also passes into the formation energies of charged states, and of those with a shallow or localised carrier.", "At positive charges the search also started with the atom that has lost its H bonded to a neighbouring one. The sites were compared without such starts, which only the reported one had. Where that left a charge with several likely forms, r²SCAN+rVV10 relaxed each, and chose among them. A lower form that none of the starts leads to isn't ruled out."], "on_the_method": {"known_error": "This sort of defect wasn't checked systematically, but donors' levels deeper than 0.1 eV were 0.4 eV from measured ones on average, and anion vacancies' 0.6 eV; formation energies were 0.5 eV off for Schottky and Frenkel pairs, nearly all in halides, and a like calculation of neutral oxygen vacancies was 0.8 eV off."}}, "run_times": {"this_property": ["Our DFT code, r²SCAN single point, 2 runs (58 atoms): 9 s (18 k-points) and 27 s (80 k-points) on 16 vCPUs (Intel Xeon).", "Our DFT code, r²SCAN single point with band energies, 4 runs (58 atoms): from 13 s (18 k-points, bands at 12 k-points) to 22 s (18 k-points, bands at 55 k-points) on 16 vCPUs, summing to 71 s.", "Our DFT code, HSE06 single point with band energies (58 atoms, 12 k-points, bands at 3 k-points): 3.3 min on 16 vCPUs (Intel Xeon).", "Our DFT code, r²SCAN DFPT Γ-point phonons, permittivity and Born charges with their ground state (58 atoms, 18 k-points, further k-points of its own for the field's response): 6.6 min on 16 vCPUs (Intel Xeon).", "pydefect, finite-size charge corrections, 29 runs: 2 to 4 s each on 4 vCPUs, summing to 84 s.", "Its runs, timed or not, include those on the perfect crystal, and any on an element, but not those behind its hull of competing phases."]}}